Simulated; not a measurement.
{"formula": "RbTiVS4", "space_group": "Cm", "property": "magnetic ordering temperature, exchange couplings and magnons", "method": {"name": "r²SCAN fit to collinear orders' energies, with a classical Monte Carlo", "program": "The DFT code and UppASD 6.0.2", "known_error": "On insulators in our tests, it came within a quarter of the measured ordering temperature for 8 of 17, and was mostly too high."}, "notes": ["The couplings are from the energies of collinear orders, with the relaxed crystal held. 16 runs were made, in cells of up to 28 atoms. The k-meshes have 30 to 81 points.", "The Curie–Weiss temperature is much rougher than an ordering temperature, and can have the wrong sign where couplings compete.", "A coupling's neighbours are the number of such pairs that an atom of its first site has, on average.", "With the same couplings, quantum spins S would have mean-field and Curie–Weiss temperatures (S + 1)/S times as large as these classical ones.", "The remaining notes are on the crystal's structure and ground state.", "r²SCAN can choose the wrong magnetic order, or give one to a crystal that really has none."], "caution": "Some of these results are doubtful; see the notes after them.", "structure": {"cell": {"a": 16.081, "b": 3.496, "c": 5.957, "beta": 97.03}, "sites": [["Rb", "2a", 0, 0, 0], ["Ti", "2a", 0.2498, 0, 0.4064], ["V", "2a", 0.7481, 0, 0.8889], ["S", "2a", 0.1599, 0, 0.6974], ["S", "2a", 0.3335, 0, 0.0848], ["S", "2a", 0.6638, 0, 0.2039], ["S", "2a", 0.8384, 0, 0.5855]], "relaxed_in": "r²SCAN", "starting_structure": "a calculated one, made by putting other elements into a structure from the Materials Project or the Crystallography Open Database and relaxing it with the learned potential PET-OMat"}, "values": {"neel_temperature_K": 73, "mean_field_temperature_K": 210, "curie_weiss_temperature_K": 137, "model_keeps_the_order": true, "magnon_bandwidth_meV": 99, "fastest_magnon_speed_km_per_s": 12, "mean_spins_with_what_they_induce_μB": {"V": 2.0}, "chief_couplings": [{"pair": "V–V", "distance_Å": 3.5, "neighbours": 2, "spins": "parallel", "J_meV": 22.4}, {"pair": "V–V", "distance_Å": 6.91, "neighbours": 4, "spins": "opposed", "J_meV": -2.4}]}, "ground_state": {"method": "r²SCAN", "program": "dft", "energy_above_hull_meV_per_atom": 17, "magnetic_order": "antiferromagnetic"}, "notes_on_the_results": {"notes": ["They are fitted to E = −Σ J e·e over pairs of unit vectors, so a positive J favours parallel spins. There are 5 couplings, out to 8.2 Å, which take in those of longer bonds. Of the couplings, 3 are too small to tell from none, and taken as none. The fit misses the energies by 0.64 meV per spin, where those energies span 54 meV per spin. So large a misfit could hide weak couplings that matter, so the results are rough.", "All of one atom's couplings add up to: V +54.3 meV. In such a sum each counts as positive where it favours this order. In the model, parallel spins lie 9.4 meV per spin above this order, with the structure held.", "In the model this order is stable against every small turn, so no spiral, canting or other order lies lower.", "In one direction its order has next to no stiffness, since its layers or chains are hardly coupled or since couplings cancel, and a lone layer or chain of such spins never quite orders. So the Monte Carlo's figure is only an estimate: the temperature at which the order spreads across the finite sample that was simulated, or across one of its layers. Whether and where the real crystal orders would depend on its anisotropy and on quantum fluctuations, which are left out.", "The magnons are from linear spin-wave theory without anisotropy. The long waves' speed in the slowest direction couldn't be settled.", "The remaining notes are on the crystal's structure and ground state.", "Without a U, the gap in r²SCAN of a compound with moments on an open d shell can be several times too narrow."]}, "run_times": {"this_property": ["r²SCAN single point, 16 runs (spin-polarised): from 14 s (14 atoms, 81 k-points) to 3.0 min (28 atoms, 30 k-points) on 16 vCPUs (Intel Xeon), summing to 12 min.", "UppASD, classical Heisenberg Monte Carlo temperature scan with the model's ground state and spin waves (2 spins and 6 couplings per cell, supercells of some thousands of spins): 16 s on 16 vCPUs (Intel Xeon).", "Together these used 3.4 vCPU-hours."]}}